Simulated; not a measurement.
{"material": "amorphous Zr₇₃Si₂₇ oxide", "nominal_atomic_percent": {"O": 66.67, "Si": 9.0, "Zr": 24.33}, "how_its_cells_were_made": "The learned potential PET-MAD-S 1.6 cooled 6 melts of about 100 atoms (starting temperature 3800 to 4100 K) at 83 to 91 K/ps, with its pressure corrected to DFT's, to 45% of their starting temperature, and then to 300 K in a few ps. VASP, in r²SCAN+rVV10 without spin, then relaxed each glass's atoms and volume at 0 K. Springs kept the hot anions from pairing. So fast a quench leaves more disorder than a real glass has, and the composition may really crystallise or unmix.", "cell": "Number 6 of 6. One cell's values scatter about the glass's.", "atoms_in_the_cell": {"O": 66, "Si": 9, "Zr": 24}, "structure": {"method": "A learned potential's quench, last relaxed in r²SCAN+rVV10 by our DFT code.", "cubic_cell_side_angstrom": 10.65, "positions_angstrom": {"O": [[1.54, 8.0, 4.64], [3.25, 0.06, 6.91], [2.18, 2.6, 3.64], [0.77, 0.53, 3.6], [5.94, 6.36, 2.74], [0.96, 6.76, 9.53], [8.34, 5.15, 4.69], [2.65, 8.76, 0.2], [0.98, 10.05, 5.99], [3.63, 8.45, 8.08], [4.39, 3.62, 2.53], [10.02, 3.52, 3.55], [7.57, 3.36, 9.13], [6.38, 1.69, 7.28], [9.0, 0.1, 7.11], [4.03, 7.42, 5.46], [8.76, 5.15, 1.94], [7.56, 10.15, 1.32], [9.1, 7.77, 7.73], [7.98, 5.25, 7.24], [1.4, 8.85, 2.3], [7.37, 0.78, 9.68], [9.61, 8.91, 2.25], [8.67, 2.84, 6.67], [0.67, 3.43, 0.97], [4.47, 1.57, 5.3], [10.5, 5.5, 7.24], [3.07, 5.03, 4.6], [2.16, 4.87, 2.33], [9.51, 8.65, 5.39], [7.69, 7.43, 1.14], [5.93, 7.59, 9.81], [3.64, 7.54, 2.58], [9.89, 1.97, 9.27], [5.22, 2.2, 9.49], [5.66, 9.71, 5.35], [2.54, 5.61, 7.75], [7.3, 8.66, 3.56], [5.41, 6.73, 7.67], [9.03, 1.57, 1.88], [0.59, 0.8, 0.63], [8.35, 0.7, 4.82], [6.23, 2.09, 1.24], [3.79, 5.69, 0.32], [8.57, 5.78, 9.89], [1.09, 7.7, 7.09], [6.66, 8.88, 7.75], [2.58, 2.77, 6.57], [5.07, 3.87, 7.08], [5.08, 9.92, 9.3], [5.19, 9.06, 1.34], [5.78, 5.42, 5.24], [10.41, 6.18, 3.93], [1.13, 9.62, 8.98], [0.09, 1.79, 5.87], [7.39, 7.4, 5.83], [9.62, 9.35, 10.08], [6.92, 2.96, 4.2], [3.71, 0.43, 0.68], [5.54, 0.42, 3.13], [2.97, 3.38, 10.58], [0.8, 6.63, 1.31], [2.68, 1.42, 8.91], [3.33, 10.14, 4.22], [6.4, 5.17, 0.54], [0.64, 4.17, 9.25]], "Si": [[3.05, 3.96, 3.36], [7.9, 5.82, 0.74], [6.73, 2.02, 8.84], [9.21, 1.41, 6.07], [1.12, 6.3, 7.96], [9.38, 4.97, 3.44], [5.24, 8.35, 8.48], [8.0, 8.75, 2.1], [4.81, 0.2, 4.55]], "Zr": [[4.06, 5.49, 6.45], [7.26, 1.57, 2.96], [1.21, 2.29, 9.96], [0.63, 8.41, 0.3], [1.78, 5.13, 0.21], [1.84, 6.74, 3.11], [5.75, 0.19, 0.39], [2.75, 8.83, 6.17], [5.14, 6.99, 1.06], [0.3, 2.17, 2.45], [3.04, 10.14, 9.34], [4.17, 1.97, 7.41], [10.43, 9.3, 7.59], [5.82, 7.27, 4.41], [9.2, 0.53, 0.04], [6.86, 3.86, 5.95], [7.59, 9.46, 5.97], [4.86, 3.63, 0.59], [3.33, 9.58, 2.05], [9.36, 3.95, 8.45], [9.32, 6.57, 5.84], [0.17, 9.35, 3.95], [7.39, 6.84, 8.34], [1.97, 1.31, 5.38]]}}, "density": {"method": "The volume that VASP's r²SCAN+rVV10 gave after the learned potential's quench.", "known_error": "It was 4% from the measured density (root mean square) in 45 oxide glasses and dense films.", "g_per_cm3": 4.81}, "thermal_conductivity": {"method": "Calculated by the harmonic theory of Allen and Feldman, in r²SCAN+rVV10 without spin, by our plane-wave PAW DFT code. That relaxed the cell's atoms again at its volume, to 0.003 eV/Å, and found its force constants by perturbation theory, at 500 eV and Γ. They were interpolated to 4×4×4 wavevectors, with the long-ranged forces of the Born charges. A mode's diffusivity sums its couplings to the others by the heat flux, and we gave that sum's delta function a Gaussian's standard deviation of 1.2 meV, which is four spacings of the lower half of the modes. The modes have Bose–Einstein statistics, and the structure is frozen at every temperature. Anharmonicity, the long free paths of sound waves, any electrons' heat and a film's interfaces are left out.", "known_error": "It usually reads low, and it failed its check on films. For about 55 bulk oxide glasses at room temperature, it gave a median 0.8 of the measured value, and 0.65 to 1.1 for eight in ten. About a quarter of those were measured as diffusivities, which we multiplied by our own heat capacities. For 19 oxide and nitride films the median was 0.8 too, but that range was 0.5 to 1.6, and it predicted the changes between one laboratory's films no better than assuming none. In–Zn and In–Ga–Zn oxides read 0.45 to 0.75, and no oxide of Hf or Zr could be checked. Other temperatures are nearly unchecked, and the cold values can be much lower still, as Si₃N₄'s was at 100 K.", "at_300_k_w_per_m_k": 0.916, "along_x_y_and_z_at_300_k_w_per_m_k": [0.931, 0.909, 0.908], "by_temperature_w_per_m_k": {"100 K": 0.437, "150 K": 0.62, "200 K": 0.753, "250 K": 0.848, "300 K": 0.916, "400 K": 1.0, "500 K": 1.05, "600 K": 1.09}}, "dielectric_response": {"method": "Perturbation theory in r²SCAN+rVV10 by our DFT code, on a shifted 2×2×2 mesh, with the ions' part from the harmonic modes at Γ. One soft mode can dominate that part in a cell.", "known_error": "These weren't themselves checked against measurements. In 356 oxide cells both constants were a median 2% above those of a method in VASP, whose static constant erred by about 25% against measured oxides. That one was 1.6 to 1.8 times too high for five of nine films with much La or Zr, and only 0.4 to 0.6 of the four highest measured constants, those of Nb₂O₅, SrTa₂O₆, LaLuO₃ and a bismuth borate.", "electronic_dielectric_constant": 4.12, "static_dielectric_constant": 17.7, "mean_born_charges_e": {"O": -2.32, "Si": 3.65, "Zr": 5.02}}, "run_times": ["r²SCAN+rVV10 relaxation, perturbation theory with a field and Allen–Feldman sums in our DFT code (99 atoms): 488 s on 16 vCPUs (AMD EPYC)."]}